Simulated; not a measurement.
{"formula": "Au2PdAl", "space_group": "Cmcm", "property": "relaxed structure and formation energy", "method": {"name": "r²SCAN", "program": "dft", "known_error": "On alloys and other crystals with few anions or none in our tests, it missed measured formation enthalpies by 0.05 eV per atom and volumes by 1.5% on average. Its competing phases and elements may have used any of our builds. Put on one zero, their energies agreed within 0.13 meV per atom in nine of ten, but about one magnetic run in fifty ended in another state."}, "notes": ["A learned potential took the relaxation's first steps, and DFT finished it. No distortion of lower symmetry was looked for, except any that an order of spins or orbitals brings, so the crystal may be unstable against one.", "The values with spin–orbit coupling rest on a further run, with no atom moved. All the others leave it out.", "The hull is built from a list of measured and predicted phases of these elements, in the same method. Most of those were relaxed by a learned potential and then loosely by DFT, which in a few left the potential's cell as it was.", "In our tests the cohesive energies of 22 transition metals missed by 0.4 eV per atom on average, and a compound carries its elements' errors in proportion.", "The states at the Fermi level are averaged over about 0.1 eV.", "The formation energy is relative to fcc Au, fcc Pd (ferromagnetic in r²SCAN, unlike the real metal; the moments lower that metal by about 10 meV per Pd atom) and fcc Al."], "values": {"formation_energy_eV_per_atom": -0.4, "energy_above_hull_meV_per_atom": 67, "cohesive_energy_eV_per_atom": 4.03, "band_gap_eV": 0.0, "states_at_fermi_level_per_eV_per_atom": 0.3, "unenhanced_sommerfeld_coefficient_mJ_per_K2_per_mol_of_atoms": 0.71, "density_g_per_cm3": 13.52, "volume_Å3_per_atom": 16.19, "magnetic_order": "none", "formation_energy_with_spin_orbit_eV_per_atom": -0.407, "band_gap_with_spin_orbit_eV": 0.0, "states_at_fermi_level_with_spin_orbit_per_eV_per_atom": 0.31, "dimensions_of_bonding": 3, "is_polar": false, "nearest_neighbours_Å": {"Pd–Al": 2.52, "Au–Al": 2.64}, "neighbours": {"Au": "3 Al (2 at 2.64 and 1 at 2.65 Å), 4 Pd (2 at 2.89 and 2 at 2.92 Å) and 4 Au (1 at 2.92, 1 at 2.95 and 2 at 3.01 Å)", "Pd": "2 Al at 2.52 Å (73° apart), 8 Au (4 at 2.89 and 4 at 2.92 Å) and 2 Pd at 3.01 Å", "Al": "2 Pd at 2.52 Å, 6 Au (4 at 2.64 and 2 at 2.65 Å) and 2 Al at 3.01 Å"}, "lowest_mixture_of_other_formulas": [{"formula": "PdAuAl", "space_group": "P-62m", "share_of_atoms": 0.75, "formation_energy_eV_per_atom": -0.622, "structure_is_by_analogy": true}, {"formula": "Au", "share_of_atoms": 0.25}], "energy_above_that_mixture_meV_per_atom": 67}, "structure": {"cell": {"a": 3.013, "b": 11.323, "c": 7.594}, "sites": [["Au", "8f", 0, 0.1241, 0.058], ["Pd", "4c", 0, 0.4441, 0.25], ["Al", "4c", 0, 0.7659, 0.25]], "relaxed_in": "r²SCAN", "before_relaxation": {"source": "a calculated one from the Alexandria database", "space_group": "P2_1/m", "cell": {"a": 3.033, "b": 7.839, "c": 5.766, "beta": 104.94}, "sites": [["Au", "4f", 0.1207, 0.0546, 0.2536], ["Pd", "2e", 0.4439, 0.25, 0.8963], ["Al", "2e", 0.7611, 0.25, 0.5321]]}}, "notes_on_the_results": {"notes": ["The crystal's relaxation began in space group P2_1/m with 8 atoms in the primitive cell, and ended within 0.03 Å of the higher symmetry of space group Cmcm.", "Another structure of this formula, one from Alexandria in space group Fmmm, lies 30 meV per atom below the crystal. That structure has a formation energy of −0.429 eV per atom and 16.0 Å³ per atom, and is listed with 8 atoms in its primitive cell. On its own mesh of k-points, that structure's gap is zero in r²SCAN.", "No lower state came from starting with parallel spins."]}, "run_times": {"relaxation_and_ground_state": ["The learned potential PET-MAD, first guess at the structure, which DFT may not use (8 atoms): 15 s on 4 vCPUs (AMD EPYC).", "r²SCAN single point, 5 runs (8 atoms): from 13 s (288 k-points, light settings) to 41 s (800 k-points) on 4 vCPUs (Intel Xeon), summing to 2.0 min.", "r²SCAN relaxation, 2 runs (8 atoms): 10 s (288 k-points, 9 steps) and 19 s (800 k-points, 5 steps) on 16 vCPUs.", "r²SCAN single point with band energies (8 atoms, 432 k-points, bands at 318 k-points): 20 s on 16 vCPUs (Intel Xeon).", "r²SCAN single point with density of states (8 atoms, 144 k-points, 1,152-point k-mesh for the density of states): 20 s on 4 vCPUs (Intel Xeon).", "r²SCAN+SOC single point with density of states (8 atoms, 144 k-points, 1,152-point k-mesh for the density of states): 32 s on 16 vCPUs (Intel Xeon).", "Together these used 32 vCPU-minutes."]}}